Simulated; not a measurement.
{"formula": "ZnAl2SeS3", "space_group": "P1", "property": "electric field gradients and quadrupole couplings", "method": {"name": "r²SCAN", "program": "dft", "known_error": "In our tests on 74 crystals, 83 quadrupole couplings of various elements lay typically 10% from the measured ones, and within 25% four times in five, though small ones can be far off."}, "notes": ["The gradients are for atoms at rest. Vzz is the tensor's principal value of largest size. A coupling is the size of eQVzz/h, for the isotope's tabulated quadrupole moment Q (Stone, IAEA, INDC(NDS)-0833, 2021). A site's number counts its element's sites in the structure's order.", "The remaining notes are on the crystal's structure and ground state.", "The gap in r²SCAN is typically 20 to 30% too narrow, by our tests."], "values": {"sites": {"Zn": {"Vzz_1e21_V_per_m2": 1.09, "asymmetry": 0.52, "isotope": "67Zn", "quadrupole_coupling_size_MHz": 3.21, "highest_NQR_line_MHz": 0.918}, "Al1": {"Vzz_1e21_V_per_m2": 0.27, "asymmetry": 0.24, "Vzz_axis": "at 54° to its shortest bond (to S)", "isotope": "27Al", "quadrupole_coupling_size_MHz": 0.94, "highest_NQR_line_MHz": 0.279}, "Al2": {"Vzz_1e21_V_per_m2": -0.35, "asymmetry": 0.66, "Vzz_axis": "at 32° to its shortest bond (to S)", "isotope": "27Al", "quadrupole_coupling_size_MHz": 1.23, "highest_NQR_line_MHz": 0.344}, "Se": {"Vzz_1e21_V_per_m2": -14.9, "asymmetry": 0.23}, "S1": {"Vzz_1e21_V_per_m2": -7.96, "asymmetry": 0.15, "isotope": "33S", "quadrupole_coupling_size_MHz": 13.4, "highest_NQR_line_MHz": 6.7}, "S2": {"Vzz_1e21_V_per_m2": -7.98, "asymmetry": 0.19, "isotope": "33S", "quadrupole_coupling_size_MHz": 13.4, "highest_NQR_line_MHz": 6.73}, "S3": {"Vzz_1e21_V_per_m2": -7.81, "asymmetry": 0.18, "isotope": "33S", "quadrupole_coupling_size_MHz": 13.1, "highest_NQR_line_MHz": 6.59}}}, "structure": {"cell": {"a": 5.372, "b": 5.39, "c": 6.426, "alpha": 113.88, "beta": 114.01, "gamma": 90.69}, "sites": [["Zn", "1a", 0, 0, 0], ["Al", "1a", 0.5086, 0.491, 0.0001], ["Al", "1a", 0.7641, 0.2562, 0.5094], ["Se", "1a", 0.3849, 0.8654, 0.2738], ["S", "1a", 0.1333, 0.1308, 0.7469], ["S", "1a", 0.6261, 0.6108, 0.747], ["S", "1a", 0.875, 0.3784, 0.2555]], "relaxed_in": "r²SCAN", "starting_structure": "a calculated one from the Open Quantum Materials Database"}, "ground_state": {"method": "r²SCAN", "program": "dft", "energy_above_hull_meV_per_atom": 8, "magnetic_order": "none"}, "notes_on_the_results": {"notes": ["By Löwdin's projections, Al1's p orbital along the axis of Vzz holds 0.54 electrons, and the two across it 0.53 each on average; Al2's p orbital along the axis of Vzz holds 0.55 electrons, and the two across it 0.53 each on average. These counts move charge from anions to cations, so they compare only between sites with like neighbours, and to about 0.03 electron. In our tests an imbalance of under 0.2 electron followed the gradient poorly."]}, "run_times": {"this_property": ["r²SCAN single point with electric field gradients (7 atoms, 294 k-points): 21 s on 4 vCPUs (AMD EPYC).", "r²SCAN single point (7 atoms, 294 k-points): 29 s on 4 vCPUs (AMD EPYC).", "Together these used 3.3 vCPU-minutes."]}}